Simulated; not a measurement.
{"formula": "Ca2SiS4", "space_group": "Pnma", "property": "point defect", "of": {"defect": "S vacancy", "site": ["S", "8d", 0.167, 0.5438, 0.2688]}, "method": {"name": "DD-RSH-CAM supercell at one k-point, with the atoms held where r²SCAN left them after a search in PBEsol, and corrected for its size", "program": "VASP 6.6.1, with our DFT code for the band gap and the permittivities, and pydefect 0.10.1 for the correction", "known_error": "Seven anion vacancies' levels were 0.2 eV from measured ones on average."}, "notes": ["The remaining notes are on the crystal's structure and ground state.", "The gap in r²SCAN is typically 20 to 30% too narrow, by our tests."], "caution": "Some of these results are doubtful; see the notes after them.", "values": {"host_band_gap_eV": 5.28, "stable_charges": [2, 1, 0], "further_charges_may_be_stable": true, "transition_levels": [{"charges": "+2/+1", "above_valence_band_eV": 2.19, "below_conduction_band_eV": 3.09}, {"charges": "+1/0", "above_valence_band_eV": 2.51, "below_conduction_band_eV": 2.77}]}, "structure": {"cell": {"a": 13.585, "b": 8.19, "c": 6.218}, "sites": [["Ca", "4a", 0, 0, 0], ["Ca", "4c", 0.227, 0.25, 0.4828], ["Si", "4c", 0.4067, 0.25, 0.9055], ["S", "4c", 0.0532, 0.25, 0.7223], ["S", "4c", 0.4074, 0.25, 0.2455], ["S", "8d", 0.167, 0.5438, 0.2688]], "relaxed_in": "r²SCAN", "starting_structure": "a calculated one from the Materials Project"}, "ground_state": {"method": "r²SCAN", "program": "our DFT code", "energy_above_hull_meV_per_atom": 0, "magnetic_order": "none"}, "notes_on_the_results": {"notes": ["Charges from +2 to 0 were calculated, in a supercell of 56 atoms whose images lie 10.3 Å apart. There, at one mean-value k-point, away from Γ, VASP relaxed seven defect structures with PBEsol, and then, with r²SCAN, the best at each charge that the defect held. A relaxation stops, often at its first step in the second functional, once it is predicted to gain under 4 meV more in the first or 8 meV in the second, and that gain is counted. One that runs out of steps may have up to 50 meV left. The size correction (after Kumagai and Oba) uses a static permittivity of 7.5 to 8.0 by axis. Of three sites it is on the one that is lowest at a charge of +2, by 0.22 and 0.25 eV in PBEsol. Its other charges were started only there, and on another site its levels may differ.", "VASP then ran DD-RSH-CAM on three of the defect's structures and on the perfect cell, with the atoms held. Those are the states that were stable in r²SCAN or might become so, and the hybrid hasn't tested any other charge. The valence-band top is the perfect cell's highest level, moved by r²SCAN's step from its k-point to the true top, and the gap of 5.3 eV is DD-RSH-CAM's by our DFT code. DD-RSH-CAM's share of exact exchange falls from 100% at short range to 24% at long range, which is the inverse of the crystal's electronic permittivity, and is half way between at 0.4 Å.", "As the Fermi level rises through the gap, the defect's charge goes from +2 to +1, then 0. (+2/+1) lies 2.19 eV above the valence-band top and 3.09 eV below the conduction-band bottom. (+1/0) lies 2.51 eV above the valence-band top and 2.77 eV below the conduction-band bottom. No negative state was found to be stable in the gap.", "Counting from the valence-band top, the study from r²SCAN's energies, in HSE06's gap of 4.3 eV, has (+2/+1) at 1.49 eV; (+1/0) at 1.84 eV. That puts (+2/+1) 2.76 eV and (+1/0) 2.42 eV below HSE06's conduction-band bottom.", "At a charge of +2, its nearest Si (at first 2.14 Å away) moves about 0.65 Å outwards. At a charge of +1, with one unpaired electron and 48% of the atoms' spin on one Si, its nearest Si (at first 2.14 Å away) moves about 0.05 Å outwards. At a charge of 0, its nearest Si (at first 2.14 Å away) moves about 0.3 Å inwards.", "No run was made at a negative charge, since the search stops where PBEsol shows no level of the defect's own for more electrons, so such a state isn't ruled out.", "The study in r²SCAN has these doubts, which the hybrid hasn't tested. With the Fermi level at the conduction-band bottom, Si on S's site and a distant vacancy of Si together cost 0.9 eV less, so there this vacancy may turn into such a pair.", "The remaining notes are on the crystal's structure and ground state.", "Learned potentials relaxed some other structures of this formula and put them higher, and DFT didn't calculate them, so one may still be lower."]}, "run_times": {"this_property": ["Our DFT code, r²SCAN DFPT permittivity and Born charges with their ground state (28 atoms, 18 k-points, further k-points of its own for the field's response): 26 s on 16 vCPUs (AMD EPYC).", "Our DFT code, RPA@r²SCAN dielectric matrix at one q-point with its ground state (28 atoms, 2 k-points, 2,886 empty bands, 100 eV screening cutoff): 4.5 min on 16 vCPUs (AMD EPYC).", "Our DFT code, DD-RSH-CAM single point (28 atoms, 8 k-points): 2.4 min on 16 vCPUs (AMD EPYC).", "Our DFT code, DD-RSH-CAM's screened stand-in single point with band energies (28 atoms, 8 k-points, bands at 1 k-point): 2.4 min on 16 vCPUs (AMD EPYC).", "Our DFT code, r²SCAN single point (28 atoms, 18 k-points): 15 s on 4 vCPUs (Intel Xeon 6975P-C).", "Our DFT code, HSE06 single point with band energies (28 atoms, 8 k-points, bands at 1 k-point): 2.2 min on 16 vCPUs (AMD EPYC).", "Our DFT code, r²SCAN single point with band energies (28 atoms, 32 k-points, bands at 4 k-points): 11 s on 16 vCPUs (AMD EPYC).", "Our DFT code, r²SCAN DFPT Γ-point phonons, permittivity and Born charges with their ground state (28 atoms, 18 k-points, further k-points of its own for the field's response): 91 s on 16 vCPUs (AMD EPYC).", "pydefect, finite-size charge corrections, 10 runs: 2 to 3 s each on 4 vCPUs (AMD EPYC), summing to 25 s.", "Its runs, timed or not, include those on the perfect crystal, and the semilocal search for the defect's structures."]}}